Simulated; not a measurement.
{"formula": "LiAg2NpCl8", "space_group": "P2/m", "property": "relaxed structure and formation energy", "method": {"name": "r²SCAN+rVV10", "program": "dft", "known_error": "On compounds of Pa to Cm in our tests, with or without rVV10, it missed over 50 measured formation enthalpies by 0.07 to 0.08 eV per atom and 147 volumes by 2.2% on average."}, "notes": ["A learned potential took the relaxation's first steps, and DFT finished it. No distortion of lower symmetry was looked for, except any that an order of spins or orbitals brings, so the crystal may be unstable against one.", "The values with spin–orbit coupling rest on a further run, with no atom moved and the spins started along c. All the others leave it out. With Pa to Cm we haven't tested the coupling's effect on the formation energy against measurement, and it can differ much between functionals and between programs.", "The hull is built from a list of measured and predicted phases of these elements, in the same method. Most of those were relaxed by a learned potential and then loosely by DFT, which in a few left the potential's cell as it was.", "In our tests the cohesive energies of 22 transition metals missed by 0.4 eV per atom on average, and a compound carries its elements' errors in proportion.", "In our tests the cohesive energies of Th to Cm missed by up to 1 eV per atom.", "The states at the Fermi level are averaged over about 0.1 eV.", "A label such as Cl1 counts that element's sites, in the structure's order.", "The formation energy is relative to bcc Li, fcc Ag, α-Np and Cl₂ molecules.", "Our list of phases has no other structure of this formula, so none was compared.", "A partly filled 5f shell has several states in r²SCAN, and a calculation can end in one that is up to 0.1 eV per atom above the lowest, with another gap and another ranking of the magnetic orders.", "The moments on neptunium are the spins alone, without the orbital moment, which opposes the spin and is usually as large or larger. The real moments on neptunium, and their order, may be quite different, or they may vanish.", "Neptunium has no stable isotope, so this crystal is radioactive.", "Without a U, r²SCAN+rVV10 can turn an insulating oxide or halide with moments into a metal.", "r²SCAN+rVV10 can give a metal moments that are too large, or that the real one lacks, and can choose the wrong order."], "caution": "Some of these results are doubtful; see the notes after them.", "values": {"formation_energy_eV_per_atom": -1.509, "energy_above_hull_meV_per_atom": 27, "cohesive_energy_eV_per_atom": 3.46, "band_gap_eV": 0.0, "states_at_fermi_level_per_eV_per_atom": 0.1, "unenhanced_sommerfeld_coefficient_mJ_per_K2_per_mol_of_atoms": 0.24, "density_g_per_cm3": 4.21, "volume_Å3_per_atom": 24.46, "magnetic_order": "ferromagnetic", "kind_of_order_is_decided_in_this_method": false, "net_moment_μB_per_formula_unit": 2.0, "formation_energy_with_spin_orbit_eV_per_atom": -1.489, "band_gap_with_spin_orbit_eV": 0.0, "states_at_fermi_level_with_spin_orbit_per_eV_per_atom": 0.29, "dimensions_of_bonding": 3, "is_polar": false, "nearest_neighbours_Å": {"Ag–Cl": 2.5, "Li–Cl": 2.53, "Np–Cl": 2.58}, "neighbours": {"Li": "6 Cl (2 at 2.53 and 4 at 2.58 Å) [LiCl₆ octahedron, angles 86 to 94°]", "Ag": "6 Cl (2 at 2.50, 2 at 2.63 and 2 at 2.91 Å) [AgCl₆ octahedron, uneven bonds, angles 78 to 95°]", "Np": "6 Cl (4 at 2.58 and 2 at 2.67 Å) [NpCl₆ octahedron, angles 86 to 94°]", "Cl1": "2 Ag at 2.50 Å and 1 Li at 2.53 Å", "Cl2": "2 Ag at 2.63 Å and 1 Np at 2.67 Å", "Cl3": "1 Np at 2.58 Å, 1 Li at 2.58 Å and 1 Ag at 2.91 Å"}, "shortest_distances_of_other_pairs_Å": {"Ag–Ag": 3.45, "Li–Np": 3.77}, "lowest_mixture_of_other_formulas": [{"formula": "LiAgNpCl6", "space_group": "P-31c", "share_of_atoms": 0.375, "formation_energy_eV_per_atom": -1.852, "structure_is_from": "Alexandria"}, {"formula": "Ag3Cl5", "space_group": "C2/m", "share_of_atoms": 0.333, "formation_energy_eV_per_atom": -0.621, "structure_is_by_analogy": true}, {"formula": "Li2NpCl6", "space_group": "P-31m", "share_of_atoms": 0.188, "formation_energy_eV_per_atom": -2.167, "structure_is_by_analogy": true}, {"formula": "NpCl4", "space_group": "I4_1/a", "share_of_atoms": 0.104, "formation_energy_eV_per_atom": -2.186, "structure_is_by_analogy": true}], "energy_above_that_mixture_meV_per_atom": 27}, "structure": {"cell": {"a": 6.039, "b": 7.545, "c": 6.464, "beta": 94.73}, "sites": [["Li", "1a", 0, 0, 0], ["Ag", "2l", 0.5, 0.2287, 0.5], ["Np", "1b", 0, 0.5, 0], ["Cl", "2m", 0.2402, 0, 0.3399], ["Cl", "2n", 0.2669, 0.5, 0.3496], ["Cl", "4o", 0.2334, 0.2501, 0.8535]], "relaxed_in": "r²SCAN+rVV10", "before_relaxation": {"source": "a calculated one from the Alexandria database", "space_group": "P2/m", "cell": {"a": 6.339, "b": 7.856, "c": 6.605, "beta": 97.78}, "sites": [["Li", "1a", 0, 0, 0], ["Ag", "2l", 0.5, 0.23, 0.5], ["Np", "1b", 0, 0.5, 0], ["Cl", "2m", 0.2618, 0, 0.3106], ["Cl", "2n", 0.2794, 0.5, 0.3268], ["Cl", "4o", 0.2069, 0.2686, 0.8453]]}}, "notes_on_the_results": {"notes": ["Through its 6 Cl, Li shares edges with 2 Np, and corners with 8 Ag. Through its 6 Cl, Ag shares edges with 2 Ag, and corners with 4 Li and 4 Np. Through its 6 Cl, Np shares edges with 2 Li, and corners with 8 Ag.", "The NpCl₄ in the mixture lies 5 meV per atom below a measured form, which is in space group I4_1/amd (COD 4031207).", "The magnetic order is undecided, since the lowest states are too close to rank with confidence.", "The magnetic order is in doubt, since the runs that ranked the orders may have filled the orbitals differently.", "Any gap is under 0.05 eV. Its Fermi level lies about 0.2 eV below a gap of about 0.9 eV, with 1 hole between them for every 12 atoms. r²SCAN puts the filled 5f levels of neptunium too high and the empty ones too low, which can close a gap, and then makes its magnetic order unreliable."]}, "run_times": {"relaxation_and_ground_state": ["The learned potential PET-OMat, first guess at the structure, which DFT may not use (12 atoms): 11 s on 4 vCPUs (AMD EPYC).", "r²SCAN+rVV10 single point, 2 runs (12 atoms): 77 s (90 k-points, light settings) and 5.3 min (36 k-points, spin-polarised) on 4 vCPUs (Intel Xeon).", "r²SCAN+rVV10 single point, 25 runs (spin-polarised): from 29 s (12 atoms, 90 k-points, light settings) to 8.2 min (24 atoms, 160 k-points) on 16 vCPUs, summing to 68 min.", "r²SCAN+rVV10 single point, 2 runs (24 atoms, 160 k-points, spin-polarised): 5.4 to 14 min each on 32 vCPUs (Intel Xeon).", "r²SCAN+rVV10 relaxation, 4 runs (spin-polarised): from 47 s (24 atoms, 36 k-points, 2 steps) to 9.5 min (12 atoms, 126 k-points, 14 steps) on 16 vCPUs, summing to 15 min.", "r²SCAN+rVV10 relaxation (24 atoms, 36 k-points, spin-polarised, 2 steps): 4.0 min on 32 vCPUs (Intel Xeon).", "r²SCAN+rVV10 single point with band energies, 2 runs (12 atoms, 320 k-points, spin-polarised): 2.2 min (bands at 232 k-points) and 3.2 min (bands at 46 k-points) on 16 vCPUs (Intel Xeon).", "r²SCAN+rVV10 single point with density of states (12 atoms, 60 k-points, 480-point k-mesh for the density of states, spin-polarised): 43 s on 16 vCPUs (Intel Xeon).", "r²SCAN+rVV10+SOC single point with density of states (12 atoms, 60 k-points, 480-point k-mesh for the density of states): 6.5 min on 16 vCPUs (Intel Xeon).", "Together these used 38 vCPU-hours."]}}